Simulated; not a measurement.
{"material": "amorphous Si₀.₉Y₀.₁O₁.₉₅ on GaN", "family": "amorphous insulators on GaN and silicon carbide", "design": {"channel": "GaN", "host": "Si", "guest": "Y", "share": 0.1, "nitrogen": 0}, "what": "one periodic stack of amorphous Si₀.₉Y₀.₁O₁.₉₅ and GaN(0001), with two interfaces", "formula": "Ga120Y4H18N120O87Si36", "method": "Quenched from the melt with the learned potential PET-MAD, and partly relaxed in r²SCAN with the channel's inner planes held. The barriers use this stack's line-up, HSE06 edges for the channel, and dielectric-dependent PBE0 edges for the vibrating glass. The channel is two mirrored halves, whose backs are capped with hydrogen and face each other across a gap.", "check_against_measurements": {"summary": "Barriers for holes were compared with 18 photoemission values from three groups, mostly of simple oxides on GaN. A change of insulator within one group's values was 0.63 eV off, against 1.03 eV for predicting no change, but among the metal oxides alone it was hardly better than predicting no change. Barriers for electrons failed the same check (1.6 eV off, no better than no change), and oxynitrides, the interface's own dipole and the other properties are unchecked.", "properties": {"barrier for holes": {"bar": "missed, with an error in a change of 0.63 eV, where 0.5 was allowed and predicting no change gives 1.03", "least_change_taken_as_resolved": "0.65 eV"}}, "failed": {"barrier for electrons": "an error in a change of 1.63 eV, against a bar of 0.50 and 1.60 for predicting no change"}}, "known_limit": "Against 12 measured cases on GaN and SiC, ten of this method's conduction edges were within about 0.8 eV, as often high as low. MgO's was about 3 eV too low, and that of an oxide of Al and Ti 1.5 eV too high. So a change in the barrier for electrons between insulators was no better than predicting none.", "caveats": ["By our own rule, a cell is partly crystallised if its cations' strongest Bragg peak is over half a perfect crystal's. Glassy ones have 0.15 to 0.4 of it, and some lie between.", "The hybrid's gaps of these glasses can miss those of real films by about 2 eV either way. Silica's is 9.9 eV against a measured 8.9 (Afanas'ev and Stesmans, 2000), and MgO's barriers on GaN are 2.3 eV for holes and 0.1 for electrons, against a measured 1.2 and 2.8 (Supardan and colleagues, 2019)."], "against_photoemission": "This very pair wasn't compared. In the check's SiO₂ on GaN, the barrier for holes is within 0.1 eV of the median of 2 series of measurements (whose values span 1.2 eV). This design may miss by another amount.", "quench_ps": 13.8, "partly_crystallised": false, "strongest_bragg_peak_of_the_cations": 0.23, "barriers_ev": {"electrons": 2.582, "holes": 3.119}, "r2scan_gap_at_one_k_point_ev": 2.156, "largest_force_left_ev_angstrom": 0.084, "structure_from_learned_potential": {"lattice_angstrom": [[9.567, 5.524, 0.0], [-9.567, 5.524, 0.0], [0.0, 0.0, 47.395]], "sites_fractional": [["Ga", 0.0161, 0.5061, 0.5909], ["Ga", 0.169, 0.8364, 0.5915], ["Ga", 0.9958, 0.9979, 0.5942], ["Ga", 0.1689, 0.3343, 0.5866], ["Ga", 0.3457, 0.6664, 0.5949], ["Ga", 0.3395, 0.1696, 0.5903], ["Ga", 0.511, 0.5089, 0.5923], ["Ga", 0.6805, 0.8569, 0.5942], ["Ga", 0.5139, 0.0034, 0.5949], ["Ga", 0.6764, 0.3406, 0.59], ["Ga", 0.8363, 0.6748, 0.5892], ["Ga", 0.833, 0.1643, 0.5935], ["N", 0.1811, 0.6753, 0.579], ["N", 0.3392, 0.0027, 0.5796], ["N", 0.1722, 0.1679, 0.5787], ["N", 0.3385, 0.4992, 0.579], ["N", 0.5017, 0.8336, 0.579], ["N", 0.5048, 0.3361, 0.5785], ["N", 0.6698, 0.6756, 0.5779], ["N", 0.8465, 0.0138, 0.5766], ["N", 0.6717, 0.1747, 0.5784], ["N", 0.8454, 0.5073, 0.5781], ["N", 0.0044, 0.8392, 0.5777], ["N", 0.0019, 0.3333, 0.5773], ["Ga", 0.1697, 0.6684, 0.5376], ["Ga", 0.3348, 0.9998, 0.5379], ["Ga", 0.1663, 0.165, 0.5369], ["Ga", 0.3353, 0.5017, 0.5371], ["Ga", 0.5004, 0.8335, 0.5382], ["Ga", 0.5005, 0.3338, 0.5371], ["Ga", 0.6669, 0.6689, 0.5373], ["Ga", 0.8347, 0.0015, 0.537], ["Ga", 0.6671, 0.1666, 0.5375], ["Ga", 0.8352, 0.5009, 0.5369], ["Ga", 0.0006, 0.8349, 0.537], ["Ga", 0.9981, 0.332, 0.5365], ["N", 0.0, 0.5, 0.5237], ["N", 0.1667, 0.8333, 0.5237], ["N", 0.0, 0.0, 0.5237], ["N", 0.1667, 0.3333, 0.5237], ["N", 0.3333, 0.6667, 0.5237], ["N", 0.3333, 0.1667, 0.5237], ["N", 0.5, 0.5, 0.5237], ["N", 0.6667, 0.8333, 0.5237], ["N", 0.5, 0.0, 0.5237], ["N", 0.6667, 0.3333, 0.5237], ["N", 0.8333, 0.6667, 0.5237], ["N", 0.8333, 0.1667, 0.5237], ["Ga", 0.0, 0.5, 0.4824], ["Ga", 0.1667, 0.8333, 0.4824], ["Ga", 0.0, 0.0, 0.4824], ["Ga", 0.1667, 0.3333, 0.4824], ["Ga", 0.3333, 0.6667, 0.4824], ["Ga", 0.3333, 0.1667, 0.4824], ["Ga", 0.5, 0.5, 0.4824], ["Ga", 0.6667, 0.8333, 0.4824], ["Ga", 0.5, 0.0, 0.4824], ["Ga", 0.6667, 0.3333, 0.4824], ["Ga", 0.8333, 0.6667, 0.4824], ["Ga", 0.8333, 0.1667, 0.4824], ["N", 0.1667, 0.6667, 0.4689], ["N", 0.3333, 1.0, 0.4689], ["N", 0.1667, 0.1667, 0.4689], ["N", 0.3333, 0.5, 0.4689], ["N", 0.5, 0.8333, 0.4689], ["N", 0.5, 0.3333, 0.4689], ["N", 0.6667, 0.6667, 0.4689], ["N", 0.8333, 1.0, 0.4689], ["N", 0.6667, 0.1667, 0.4689], ["N", 0.8333, 0.5, 0.4689], ["N", 0.0, 0.8333, 0.4689], ["N", 1.0, 0.3333, 0.4689], ["Ga", 0.1667, 0.6667, 0.4276], ["Ga", 0.3333, 1.0, 0.4276], ["Ga", 0.1667, 0.1667, 0.4276], ["Ga", 0.3333, 0.5, 0.4276], ["Ga", 0.5, 0.8333, 0.4276], ["Ga", 0.5, 0.3333, 0.4276], ["Ga", 0.6667, 0.6667, 0.4276], ["Ga", 0.8333, 1.0, 0.4276], ["Ga", 0.6667, 0.1667, 0.4276], ["Ga", 0.8333, 0.5, 0.4276], ["Ga", 0.0, 0.8333, 0.4276], ["Ga", 1.0, 0.3333, 0.4276], ["N", 0.0, 0.5, 0.4141], ["N", 0.1667, 0.8333, 0.4141], ["N", 0.0, 0.0, 0.4141], ["N", 0.1667, 0.3333, 0.4141], ["N", 0.3333, 0.6667, 0.4141], ["N", 0.3333, 0.1667, 0.4141], ["N", 0.5, 0.5, 0.4141], ["N", 0.6667, 0.8333, 0.4141], ["N", 0.5, 0.0, 0.4141], ["N", 0.6667, 0.3333, 0.4141], ["N", 0.8333, 0.6667, 0.4141], ["N", 0.8333, 0.1667, 0.4141], ["Ga", 0.0, 0.5, 0.3728], ["Ga", 0.1667, 0.8333, 0.3728], ["Ga", 0.0, 0.0, 0.3728], ["Ga", 0.1667, 0.3333, 0.3728], ["Ga", 0.3333, 0.6667, 0.3728], ["Ga", 0.3333, 0.1667, 0.3728], ["Ga", 0.5, 0.5, 0.3728], ["Ga", 0.6667, 0.8333, 0.3728], ["Ga", 0.5, 0.0, 0.3728], ["Ga", 0.6667, 0.3333, 0.3728], ["Ga", 0.8333, 0.6667, 0.3728], ["Ga", 0.8333, 0.1667, 0.3728], ["N", 0.1667, 0.6667, 0.3593], ["N", 0.3333, 1.0, 0.3593], ["N", 0.1667, 0.1667, 0.3593], ["N", 0.3333, 0.5, 0.3593], ["N", 0.5, 0.8333, 0.3593], ["N", 0.5, 0.3333, 0.3593], ["N", 0.6667, 0.6667, 0.3593], ["N", 0.8333, 1.0, 0.3593], ["N", 0.6667, 0.1667, 0.3593], ["N", 0.8333, 0.5, 0.3593], ["N", 0.0, 0.8333, 0.3593], ["N", 1.0, 0.3333, 0.3593], ["H", 0.3333, 1.0, 0.3378], ["H", 0.1667, 0.1667, 0.3378], ["H", 0.3333, 0.5, 0.3378], ["H", 0.5, 0.8333, 0.3378], ["H", 0.6667, 0.6667, 0.3378], ["H", 0.6667, 0.1667, 0.3378], ["H", 0.8333, 0.5, 0.3378], ["H", 0.0, 0.8333, 0.3378], ["H", 1.0, 0.3333, 0.3378], ["Ga", 0.0107, 0.4945, 0.9954], ["Ga", 0.1634, 0.8326, 0.9974], ["Ga", 0.9955, 0.9948, 0.999], ["Ga", 0.1668, 0.3295, 0.0021], ["Ga", 0.3467, 0.6733, 0.0022], ["Ga", 0.3318, 0.1651, 0.006], ["Ga", 0.4983, 0.4956, 0.0004], ["Ga", 0.6483, 0.8209, 0.0018], ["Ga", 0.5054, 0.0043, 0.9997], ["Ga", 0.6727, 0.3373, 0.9993], ["Ga", 0.8376, 0.6677, 0.9978], ["Ga", 0.8308, 0.1635, 0.9988], ["N", 0.1721, 0.6678, 0.0108], ["N", 0.3336, 0.998, 0.0122], ["N", 0.1634, 0.1602, 0.0146], ["N", 0.3332, 0.4989, 0.0148], ["N", 0.5006, 0.844, 0.0172], ["N", 0.501, 0.331, 0.0137], ["N", 0.6675, 0.663, 0.0131], ["N", 0.8252, 0.992, 0.012], ["N", 0.6686, 0.1711, 0.0137], ["N", 0.8443, 0.5027, 0.0114], ["N", 0.0008, 0.8323, 0.0142], ["N", 0.9973, 0.3274, 0.0135], ["Ga", 0.1664, 0.6664, 0.0533], ["Ga", 0.3332, 0.9973, 0.0546], ["Ga", 0.1647, 0.1654, 0.0557], ["Ga", 0.3335, 0.5, 0.0552], ["Ga", 0.5004, 0.8349, 0.0566], ["Ga", 0.5018, 0.3344, 0.0553], ["Ga", 0.6681, 0.6666, 0.0544], ["Ga", 0.8323, 0.9994, 0.0539], ["Ga", 0.6672, 0.1673, 0.0544], ["Ga", 0.8363, 0.5013, 0.0532], ["Ga", 0.0, 0.833, 0.0543], ["Ga", 0.9986, 0.3331, 0.0543], ["N", 0.0, 0.5, 0.0683], ["N", 0.1667, 0.8333, 0.0683], ["N", 0.0, 0.0, 0.0683], ["N", 0.1667, 0.3333, 0.0683], ["N", 0.3333, 0.6667, 0.0683], ["N", 0.3333, 0.1667, 0.0683], ["N", 0.5, 0.5, 0.0683], ["N", 0.6667, 0.8333, 0.0683], ["N", 0.5, 0.0, 0.0683], ["N", 0.6667, 0.3333, 0.0683], ["N", 0.8333, 0.6667, 0.0683], ["N", 0.8333, 0.1667, 0.0683], ["Ga", 0.0, 0.5, 0.1096], ["Ga", 0.1667, 0.8333, 0.1096], ["Ga", 0.0, 0.0, 0.1096], ["Ga", 0.1667, 0.3333, 0.1096], ["Ga", 0.3333, 0.6667, 0.1096], ["Ga", 0.3333, 0.1667, 0.1096], ["Ga", 0.5, 0.5, 0.1096], ["Ga", 0.6667, 0.8333, 0.1096], ["Ga", 0.5, 0.0, 0.1096], ["Ga", 0.6667, 0.3333, 0.1096], ["Ga", 0.8333, 0.6667, 0.1096], ["Ga", 0.8333, 0.1667, 0.1096], ["N", 0.1667, 0.6667, 0.1231], ["N", 0.3333, 1.0, 0.1231], ["N", 0.1667, 0.1667, 0.1231], ["N", 0.3333, 0.5, 0.1231], ["N", 0.5, 0.8333, 0.1231], ["N", 0.5, 0.3333, 0.1231], ["N", 0.6667, 0.6667, 0.1231], ["N", 0.8333, 1.0, 0.1231], ["N", 0.6667, 0.1667, 0.1231], ["N", 0.8333, 0.5, 0.1231], ["N", 0.0, 0.8333, 0.1231], ["N", 1.0, 0.3333, 0.1231], ["Ga", 0.1667, 0.6667, 0.1644], ["Ga", 0.3333, 1.0, 0.1644], ["Ga", 0.1667, 0.1667, 0.1644], ["Ga", 0.3333, 0.5, 0.1644], ["Ga", 0.5, 0.8333, 0.1644], ["Ga", 0.5, 0.3333, 0.1644], ["Ga", 0.6667, 0.6667, 0.1644], ["Ga", 0.8333, 1.0, 0.1644], ["Ga", 0.6667, 0.1667, 0.1644], ["Ga", 0.8333, 0.5, 0.1644], ["Ga", 0.0, 0.8333, 0.1644], ["Ga", 1.0, 0.3333, 0.1644], ["N", 0.0, 0.5, 0.1779], ["N", 0.1667, 0.8333, 0.1779], ["N", 0.0, 0.0, 0.1779], ["N", 0.1667, 0.3333, 0.1779], ["N", 0.3333, 0.6667, 0.1779], ["N", 0.3333, 0.1667, 0.1779], ["N", 0.5, 0.5, 0.1779], ["N", 0.6667, 0.8333, 0.1779], ["N", 0.5, 0.0, 0.1779], ["N", 0.6667, 0.3333, 0.1779], ["N", 0.8333, 0.6667, 0.1779], ["N", 0.8333, 0.1667, 0.1779], ["Ga", 0.0, 0.5, 0.2192], ["Ga", 0.1667, 0.8333, 0.2192], ["Ga", 0.0, 0.0, 0.2192], ["Ga", 0.1667, 0.3333, 0.2192], ["Ga", 0.3333, 0.6667, 0.2192], ["Ga", 0.3333, 0.1667, 0.2192], ["Ga", 0.5, 0.5, 0.2192], ["Ga", 0.6667, 0.8333, 0.2192], ["Ga", 0.5, 0.0, 0.2192], ["Ga", 0.6667, 0.3333, 0.2192], ["Ga", 0.8333, 0.6667, 0.2192], ["Ga", 0.8333, 0.1667, 0.2192], ["N", 0.1667, 0.6667, 0.2327], ["N", 0.3333, 1.0, 0.2327], ["N", 0.1667, 0.1667, 0.2327], ["N", 0.3333, 0.5, 0.2327], ["N", 0.5, 0.8333, 0.2327], ["N", 0.5, 0.3333, 0.2327], ["N", 0.6667, 0.6667, 0.2327], ["N", 0.8333, 1.0, 0.2327], ["N", 0.6667, 0.1667, 0.2327], ["N", 0.8333, 0.5, 0.2327], ["N", 0.0, 0.8333, 0.2327], ["N", 1.0, 0.3333, 0.2327], ["H", 0.3333, 1.0, 0.2542], ["H", 0.1667, 0.1667, 0.2542], ["H", 0.3333, 0.5, 0.2542], ["H", 0.5, 0.8333, 0.2542], ["H", 0.6667, 0.6667, 0.2542], ["H", 0.6667, 0.1667, 0.2542], ["H", 0.8333, 0.5, 0.2542], ["H", 0.0, 0.8333, 0.2542], ["H", 1.0, 0.3333, 0.2542], ["O", 0.7516, 0.7069, 0.8174], ["Si", 0.9413, 0.9074, 0.8882], ["Y", 0.6916, 0.1513, 0.6518], ["O", 0.436, 0.7532, 0.6782], ["Si", 0.0112, 0.0961, 0.7882], ["O", 0.4789, 0.2954, 0.9214], ["O", 0.9329, 0.5373, 0.7166], ["O", 0.6991, 0.3158, 0.805], ["O", 0.6983, 0.509, 0.6755], ["O", 0.0216, 0.4123, 0.6771], ["O", 0.54, 0.3403, 0.868], ["O", 0.5353, 0.8, 0.8793], ["O", 0.3072, 0.5471, 0.936], ["Si", 0.0771, 0.6917, 0.793], ["Si", 0.7334, 0.2536, 0.8327], ["O", 0.6249, 0.839, 0.8227], ["Si", 0.8247, 0.8737, 0.654], ["O", 0.9604, 0.8504, 0.8572], ["Si", 0.0352, 0.2867, 0.8313], ["Y", 0.6902, 0.9909, 0.856], ["O", 0.7376, 0.4446, 0.7574], ["Si", 0.1192, 0.2401, 0.8899], ["O", 0.0925, 0.3206, 0.9152], ["O", 0.1419, 0.8474, 0.9596], ["O", 0.1751, 0.1516, 0.6836], ["O", 0.9606, 0.1746, 0.7148], ["O", 0.9993, 0.0744, 0.8867], ["Si", 0.2446, 0.566, 0.8089], ["O", 0.655, 0.7571, 0.7692], ["O", 0.3395, 0.1485, 0.7266], ["Si", 0.6353, 0.8274, 0.9066], ["Si", 0.4331, 0.344, 0.893], ["Si", 0.8198, 0.0452, 0.7021], ["O", 0.0962, 0.3141, 0.8624], ["O", 0.4395, 0.6562, 0.6279], ["O", 0.9961, 0.9806, 0.961], ["O", 0.6725, 0.0077, 0.6185], ["O", 0.6759, 0.6552, 0.7179], ["O", 0.7686, 0.9183, 0.7243], ["Si", 0.8722, 0.7095, 0.8384], ["Si", 0.219, 0.0568, 0.7026], ["O", 0.7709, 0.8464, 0.8878], ["Si", 0.9906, 0.7411, 0.6483], ["O", 0.8626, 0.7025, 0.9601], ["O", 0.0004, 0.5607, 0.7717], ["O", 0.8654, 0.3152, 0.7443], ["Si", 0.2851, 0.494, 0.7474], ["Y", 0.5236, 0.0854, 0.7186], ["Si", 0.0415, 0.557, 0.6918], ["O", 0.1703, 0.3232, 0.6437], ["O", 0.7033, 0.0898, 0.6963], ["O", 0.1039, 0.9301, 0.7211], ["O", 0.3273, 0.1849, 0.6381], ["O", 0.6053, 0.1091, 0.8429], ["O", 0.2867, 0.9985, 0.6793], ["O", 0.4127, 0.8727, 0.7246], ["O", 0.1236, 0.8282, 0.629], ["Si", 0.6285, 0.3002, 0.7742], ["Y", 0.5312, 0.629, 0.8538], ["O", 0.3496, 0.5766, 0.8326], ["O", 0.1258, 0.4253, 0.7363], ["Si", 0.4624, 0.6032, 0.9484], ["O", 0.8606, 0.2094, 0.831], ["O", 0.8903, 0.7951, 0.752], ["O", 0.5268, 0.0009, 0.9617], ["O", 0.8199, 0.8615, 0.62], ["Si", 0.0502, 0.3746, 0.6452], ["O", 0.9851, 0.201, 0.7696], ["Si", 0.3603, 0.73, 0.7086], ["Si", 0.4154, 0.3061, 0.7416], ["Si", 0.7206, 0.8174, 0.8001], ["Si", 0.4014, 0.1038, 0.6556], ["O", 0.9346, 0.8285, 0.6661], ["O", 0.995, 0.8545, 0.9139], ["O", 0.1245, 0.8287, 0.7733], ["O", 0.8469, 0.6295, 0.6291], ["O", 0.6771, 0.9796, 0.9182], ["O", 0.49, 0.4876, 0.9622], ["Si", 0.4969, 0.6715, 0.6598], ["Si", 0.152, 0.4128, 0.9442], ["O", 0.6752, 0.3649, 0.9619], ["O", 0.5354, 0.1932, 0.6756], ["O", 0.975, 0.6831, 0.8187], ["O", 0.1952, 0.6565, 0.7028], ["O", 0.5708, 0.4967, 0.6277], ["O", 0.3862, 0.6191, 0.7268], ["Si", 0.9996, 0.8442, 0.949], ["O", 0.5258, 0.3908, 0.717], ["O", 0.8654, 0.9616, 0.7968], ["O", 0.4629, 0.5003, 0.8895], ["O", 0.8586, 0.0164, 0.6707], ["O", 0.1751, 0.3111, 0.9649], ["O", 0.904, 0.2485, 0.6324], ["O", 0.0903, 0.4281, 0.8137], ["O", 0.0071, 0.6341, 0.6676], ["Si", 0.6361, 0.3273, 0.9298], ["O", 0.6657, 0.764, 0.6625], ["O", 0.1004, 0.0461, 0.7697], ["O", 0.4617, 0.0416, 0.6324], ["O", 0.6518, 0.1925, 0.9216], ["O", 0.0796, 0.1796, 0.817], ["O", 0.5948, 0.1592, 0.759], ["O", 0.106, 0.5086, 0.6249], ["Si", 0.9863, 0.2769, 0.741], ["O", 0.7642, 0.5897, 0.8601], ["Si", 0.5912, 0.5259, 0.6967], ["Si", 0.1762, 0.1786, 0.6496], ["Si", 0.7446, 0.7788, 0.7403], ["O", 0.0584, 0.06, 0.631], ["O", 0.0604, 0.4735, 0.9589], ["Si", 0.0568, 0.899, 0.754], ["O", 0.4835, 0.308, 0.7718], ["O", 0.7926, 0.3732, 0.8567], ["O", 0.3045, 0.5509, 0.7788], ["O", 0.3088, 0.3612, 0.7458], ["O", 0.2123, 0.6946, 0.8064], ["O", 0.7392, 0.4491, 0.9071], ["O", 0.4853, 0.7179, 0.9733], ["Si", 0.6653, 0.0829, 0.9424], ["Si", 0.7085, 0.4345, 0.8739], ["O", 0.2658, 0.2397, 0.8887], ["Si", 0.6972, 0.4903, 0.6418], ["Si", 0.8881, 0.4711, 0.7477], ["O", 0.4701, 0.5328, 0.6783], ["O", 0.8063, 0.1502, 0.9608], ["O", 0.5911, 0.7037, 0.9279], ["O", 0.7036, 0.3537, 0.6304]]}, "structure_after_r2scan": {"lattice_angstrom": [[9.567, 5.524, 0.0], [-9.567, 5.524, 0.0], [0.0, 0.0, 47.395]], "sites_fractional": [["Ga", 0.0107, 0.5017, 0.5913], ["Ga", 0.162, 0.8301, 0.5924], ["Ga", 0.9904, 0.9942, 0.5942], ["Ga", 0.1644, 0.3309, 0.5868], ["Ga", 0.3413, 0.6635, 0.5948], ["Ga", 0.3346, 0.1652, 0.5899], ["Ga", 0.505, 0.5028, 0.5915], ["Ga", 0.674, 0.8522, 0.5944], ["Ga", 0.5067, 0.9971, 0.5952], ["Ga", 0.6713, 0.3357, 0.5901], ["Ga", 0.8302, 0.6702, 0.5895], ["Ga", 0.8266, 0.1601, 0.5938], ["N", 0.1762, 0.6706, 0.5793], ["N", 0.3325, 0.997, 0.5799], ["N", 0.1676, 0.1645, 0.5789], ["N", 0.3341, 0.4961, 0.579], ["N", 0.4972, 0.8293, 0.5788], ["N", 0.5006, 0.3312, 0.5782], ["N", 0.6648, 0.6706, 0.5779], ["N", 0.8406, 0.0096, 0.577], ["N", 0.666, 0.1696, 0.5785], ["N", 0.8407, 0.5033, 0.5784], ["N", 0.999, 0.8351, 0.5782], ["N", 0.9974, 0.3295, 0.5776], ["Ga", 0.1692, 0.6679, 0.5378], ["Ga", 0.3338, 0.9987, 0.5379], ["Ga", 0.1659, 0.1649, 0.5369], ["Ga", 0.3346, 0.5013, 0.537], ["Ga", 0.5, 0.833, 0.538], ["Ga", 0.5002, 0.3332, 0.5368], ["Ga", 0.6665, 0.6685, 0.5373], ["Ga", 0.8341, 0.0012, 0.5371], ["Ga", 0.6665, 0.1661, 0.5375], ["Ga", 0.8347, 0.5005, 0.537], ["Ga", 0.0, 0.8344, 0.5372], ["Ga", 0.9976, 0.3318, 0.5367], ["N", 0.0, 0.5, 0.5237], ["N", 0.1667, 0.8333, 0.5237], ["N", 0.0, 0.0, 0.5237], ["N", 0.1667, 0.3333, 0.5237], ["N", 0.3333, 0.6667, 0.5237], ["N", 0.3333, 0.1667, 0.5237], ["N", 0.5, 0.5, 0.5237], ["N", 0.6667, 0.8333, 0.5237], ["N", 0.5, 0.0, 0.5237], ["N", 0.6667, 0.3333, 0.5237], ["N", 0.8333, 0.6667, 0.5237], ["N", 0.8333, 0.1667, 0.5237], ["Ga", 0.0, 0.5, 0.4824], ["Ga", 0.1667, 0.8333, 0.4824], ["Ga", 0.0, 0.0, 0.4824], ["Ga", 0.1667, 0.3333, 0.4824], ["Ga", 0.3333, 0.6667, 0.4824], ["Ga", 0.3333, 0.1667, 0.4824], ["Ga", 0.5, 0.5, 0.4824], ["Ga", 0.6667, 0.8333, 0.4824], ["Ga", 0.5, 0.0, 0.4824], ["Ga", 0.6667, 0.3333, 0.4824], ["Ga", 0.8333, 0.6667, 0.4824], ["Ga", 0.8333, 0.1667, 0.4824], ["N", 0.1667, 0.6667, 0.4689], ["N", 0.3333, 1.0, 0.4689], ["N", 0.1667, 0.1667, 0.4689], ["N", 0.3333, 0.5, 0.4689], ["N", 0.5, 0.8333, 0.4689], ["N", 0.5, 0.3333, 0.4689], ["N", 0.6667, 0.6667, 0.4689], ["N", 0.8333, 1.0, 0.4689], ["N", 0.6667, 0.1667, 0.4689], ["N", 0.8333, 0.5, 0.4689], ["N", 0.0, 0.8333, 0.4689], ["N", 1.0, 0.3333, 0.4689], ["Ga", 0.1667, 0.6667, 0.4276], ["Ga", 0.3333, 1.0, 0.4276], ["Ga", 0.1667, 0.1667, 0.4276], ["Ga", 0.3333, 0.5, 0.4276], ["Ga", 0.5, 0.8333, 0.4276], ["Ga", 0.5, 0.3333, 0.4276], ["Ga", 0.6667, 0.6667, 0.4276], ["Ga", 0.8333, 1.0, 0.4276], ["Ga", 0.6667, 0.1667, 0.4276], ["Ga", 0.8333, 0.5, 0.4276], ["Ga", 0.0, 0.8333, 0.4276], ["Ga", 1.0, 0.3333, 0.4276], ["N", 0.0, 0.5, 0.4141], ["N", 0.1667, 0.8333, 0.4141], ["N", 0.0, 0.0, 0.4141], ["N", 0.1667, 0.3333, 0.4141], ["N", 0.3333, 0.6667, 0.4141], ["N", 0.3333, 0.1667, 0.4141], ["N", 0.5, 0.5, 0.4141], ["N", 0.6667, 0.8333, 0.4141], ["N", 0.5, 0.0, 0.4141], ["N", 0.6667, 0.3333, 0.4141], ["N", 0.8333, 0.6667, 0.4141], ["N", 0.8333, 0.1667, 0.4141], ["Ga", 0.0, 0.5, 0.3728], ["Ga", 0.1667, 0.8333, 0.3728], ["Ga", 0.0, 0.0, 0.3728], ["Ga", 0.1667, 0.3333, 0.3728], ["Ga", 0.3333, 0.6667, 0.3728], ["Ga", 0.3333, 0.1667, 0.3728], ["Ga", 0.5, 0.5, 0.3728], ["Ga", 0.6667, 0.8333, 0.3728], ["Ga", 0.5, 0.0, 0.3728], ["Ga", 0.6667, 0.3333, 0.3728], ["Ga", 0.8333, 0.6667, 0.3728], ["Ga", 0.8333, 0.1667, 0.3728], ["N", 0.1667, 0.6667, 0.3593], ["N", 0.3333, 1.0, 0.3593], ["N", 0.1667, 0.1667, 0.3593], ["N", 0.3333, 0.5, 0.3593], ["N", 0.5, 0.8333, 0.3593], ["N", 0.5, 0.3333, 0.3593], ["N", 0.6667, 0.6667, 0.3593], ["N", 0.8333, 1.0, 0.3593], ["N", 0.6667, 0.1667, 0.3593], ["N", 0.8333, 0.5, 0.3593], ["N", 0.0, 0.8333, 0.3593], ["N", 1.0, 0.3333, 0.3593], ["H", 0.3333, 1.0, 0.3378], ["H", 0.1667, 0.1667, 0.3378], ["H", 0.3333, 0.5, 0.3378], ["H", 0.5, 0.8333, 0.3378], ["H", 0.6667, 0.6667, 0.3378], ["H", 0.6667, 0.1667, 0.3378], ["H", 0.8333, 0.5, 0.3378], ["H", 0.0, 0.8333, 0.3378], ["H", 1.0, 0.3333, 0.3378], ["Ga", 0.0073, 0.4956, 0.9963], ["Ga", 0.1605, 0.8315, 0.9976], ["Ga", 0.9937, 0.9947, 0.9991], ["Ga", 0.1646, 0.3304, 0.0022], ["Ga", 0.3456, 0.6744, 0.0027], ["Ga", 0.3301, 0.1653, 0.006], ["Ga", 0.4957, 0.496, 0.9999], ["Ga", 0.6473, 0.8217, 0.0019], ["Ga", 0.504, 0.0048, 0.9994], ["Ga", 0.6691, 0.3377, 0.9987], ["Ga", 0.8342, 0.6675, 0.9988], ["Ga", 0.8288, 0.1645, 0.9983], ["N", 0.1705, 0.6681, 0.0112], ["N", 0.3316, 0.9978, 0.0119], ["N", 0.1617, 0.1609, 0.0143], ["N", 0.3318, 0.4992, 0.0148], ["N", 0.5, 0.8458, 0.0174], ["N", 0.4991, 0.3321, 0.0136], ["N", 0.6644, 0.6626, 0.0133], ["N", 0.8241, 0.9935, 0.0118], ["N", 0.6668, 0.1723, 0.0133], ["N", 0.8404, 0.5016, 0.0114], ["N", 0.999, 0.8325, 0.0145], ["N", 0.995, 0.3275, 0.0136], ["Ga", 0.1663, 0.6666, 0.0535], ["Ga", 0.3331, 0.9973, 0.0545], ["Ga", 0.1644, 0.1655, 0.0555], ["Ga", 0.3334, 0.5, 0.0553], ["Ga", 0.5004, 0.8353, 0.0567], ["Ga", 0.5017, 0.3347, 0.0552], ["Ga", 0.6674, 0.6664, 0.0545], ["Ga", 0.832, 0.9995, 0.0538], ["Ga", 0.667, 0.1675, 0.0541], ["Ga", 0.8354, 0.5007, 0.0533], ["Ga", 0.9998, 0.8331, 0.0545], ["Ga", 0.9982, 0.3328, 0.0543], ["N", 0.0, 0.5, 0.0683], ["N", 0.1667, 0.8333, 0.0683], ["N", 0.0, 0.0, 0.0683], ["N", 0.1667, 0.3333, 0.0683], ["N", 0.3333, 0.6667, 0.0683], ["N", 0.3333, 0.1667, 0.0683], ["N", 0.5, 0.5, 0.0683], ["N", 0.6667, 0.8333, 0.0683], ["N", 0.5, 0.0, 0.0683], ["N", 0.6667, 0.3333, 0.0683], ["N", 0.8333, 0.6667, 0.0683], ["N", 0.8333, 0.1667, 0.0683], ["Ga", 0.0, 0.5, 0.1096], ["Ga", 0.1667, 0.8333, 0.1096], ["Ga", 0.0, 0.0, 0.1096], ["Ga", 0.1667, 0.3333, 0.1096], ["Ga", 0.3333, 0.6667, 0.1096], ["Ga", 0.3333, 0.1667, 0.1096], ["Ga", 0.5, 0.5, 0.1096], ["Ga", 0.6667, 0.8333, 0.1096], ["Ga", 0.5, 0.0, 0.1096], ["Ga", 0.6667, 0.3333, 0.1096], ["Ga", 0.8333, 0.6667, 0.1096], ["Ga", 0.8333, 0.1667, 0.1096], ["N", 0.1667, 0.6667, 0.1231], ["N", 0.3333, 1.0, 0.1231], ["N", 0.1667, 0.1667, 0.1231], ["N", 0.3333, 0.5, 0.1231], ["N", 0.5, 0.8333, 0.1231], ["N", 0.5, 0.3333, 0.1231], ["N", 0.6667, 0.6667, 0.1231], ["N", 0.8333, 1.0, 0.1231], ["N", 0.6667, 0.1667, 0.1231], ["N", 0.8333, 0.5, 0.1231], ["N", 0.0, 0.8333, 0.1231], ["N", 1.0, 0.3333, 0.1231], ["Ga", 0.1667, 0.6667, 0.1644], ["Ga", 0.3333, 1.0, 0.1644], ["Ga", 0.1667, 0.1667, 0.1644], ["Ga", 0.3333, 0.5, 0.1644], ["Ga", 0.5, 0.8333, 0.1644], ["Ga", 0.5, 0.3333, 0.1644], ["Ga", 0.6667, 0.6667, 0.1644], ["Ga", 0.8333, 1.0, 0.1644], ["Ga", 0.6667, 0.1667, 0.1644], ["Ga", 0.8333, 0.5, 0.1644], ["Ga", 0.0, 0.8333, 0.1644], ["Ga", 1.0, 0.3333, 0.1644], ["N", 0.0, 0.5, 0.1779], ["N", 0.1667, 0.8333, 0.1779], ["N", 0.0, 0.0, 0.1779], ["N", 0.1667, 0.3333, 0.1779], ["N", 0.3333, 0.6667, 0.1779], ["N", 0.3333, 0.1667, 0.1779], ["N", 0.5, 0.5, 0.1779], ["N", 0.6667, 0.8333, 0.1779], ["N", 0.5, 0.0, 0.1779], ["N", 0.6667, 0.3333, 0.1779], ["N", 0.8333, 0.6667, 0.1779], ["N", 0.8333, 0.1667, 0.1779], ["Ga", 0.0, 0.5, 0.2192], ["Ga", 0.1667, 0.8333, 0.2192], ["Ga", 0.0, 0.0, 0.2192], ["Ga", 0.1667, 0.3333, 0.2192], ["Ga", 0.3333, 0.6667, 0.2192], ["Ga", 0.3333, 0.1667, 0.2192], ["Ga", 0.5, 0.5, 0.2192], ["Ga", 0.6667, 0.8333, 0.2192], ["Ga", 0.5, 0.0, 0.2192], ["Ga", 0.6667, 0.3333, 0.2192], ["Ga", 0.8333, 0.6667, 0.2192], ["Ga", 0.8333, 0.1667, 0.2192], ["N", 0.1667, 0.6667, 0.2327], ["N", 0.3333, 1.0, 0.2327], ["N", 0.1667, 0.1667, 0.2327], ["N", 0.3333, 0.5, 0.2327], ["N", 0.5, 0.8333, 0.2327], ["N", 0.5, 0.3333, 0.2327], ["N", 0.6667, 0.6667, 0.2327], ["N", 0.8333, 1.0, 0.2327], ["N", 0.6667, 0.1667, 0.2327], ["N", 0.8333, 0.5, 0.2327], ["N", 0.0, 0.8333, 0.2327], ["N", 1.0, 0.3333, 0.2327], ["H", 0.3333, 1.0, 0.2542], ["H", 0.1667, 0.1667, 0.2542], ["H", 0.3333, 0.5, 0.2542], ["H", 0.5, 0.8333, 0.2542], ["H", 0.6667, 0.6667, 0.2542], ["H", 0.6667, 0.1667, 0.2542], ["H", 0.8333, 0.5, 0.2542], ["H", 0.0, 0.8333, 0.2542], ["H", 1.0, 0.3333, 0.2542], ["O", 0.7939, 0.7529, 0.8129], ["Si", 0.9317, 0.9054, 0.8897], ["Y", 0.6743, 0.1393, 0.6524], ["O", 0.4327, 0.7509, 0.6805], ["Si", 0.9731, 0.0797, 0.7885], ["O", 0.4635, 0.2865, 0.9194], ["O", 0.9194, 0.5154, 0.7188], ["O", 0.66, 0.308, 0.8056], ["O", 0.6759, 0.4953, 0.6755], ["O", 0.0017, 0.3951, 0.6777], ["O", 0.5199, 0.3749, 0.8664], ["O", 0.5182, 0.7919, 0.881], ["O", 0.3, 0.5583, 0.9382], ["Si", 0.058, 0.6737, 0.7935], ["Si", 0.6944, 0.2463, 0.8333], ["O", 0.6047, 0.8126, 0.8247], ["Si", 0.8085, 0.8591, 0.6546], ["O", 0.9622, 0.8576, 0.8588], ["Si", 0.9916, 0.2645, 0.8328], ["Y", 0.6456, 0.9766, 0.8551], ["O", 0.7101, 0.4224, 0.756], ["Si", 0.0992, 0.2381, 0.8914], ["O", 0.0878, 0.3323, 0.9156], ["O", 0.1315, 0.8377, 0.9597], ["O", 0.1541, 0.1389, 0.6842], ["O", 0.9352, 0.1523, 0.7169], ["O", 0.9933, 0.0708, 0.8927], ["Si", 0.2187, 0.5387, 0.8092], ["O", 0.6245, 0.7308, 0.7703], ["O", 0.3139, 0.1296, 0.7273], ["Si", 0.6299, 0.8315, 0.9068], ["Si", 0.4137, 0.3514, 0.8944], ["Si", 0.7949, 0.0255, 0.7033], ["O", 0.0476, 0.2897, 0.8642], ["O", 0.4219, 0.6543, 0.6293], ["O", 0.9914, 0.9759, 0.9611], ["O", 0.6594, 1.0, 0.6191], ["O", 0.6421, 0.6315, 0.7189], ["O", 0.7367, 0.8957, 0.7249], ["Si", 0.877, 0.7257, 0.8379], ["Si", 0.1935, 0.0404, 0.7031], ["O", 0.7618, 0.8486, 0.8872], ["Si", 0.9725, 0.7241, 0.6491], ["O", 0.8523, 0.6971, 0.961], ["O", 0.9636, 0.5339, 0.7752], ["O", 0.8425, 0.2906, 0.7477], ["Si", 0.2585, 0.4769, 0.7467], ["Y", 0.5039, 0.0729, 0.7196], ["Si", 0.0227, 0.5397, 0.6925], ["O", 0.1549, 0.3128, 0.6442], ["O", 0.683, 0.0757, 0.6971], ["O", 0.0749, 0.9216, 0.7225], ["O", 0.3131, 0.1753, 0.6395], ["O", 0.5659, 0.1023, 0.8438], ["O", 0.2626, 0.983, 0.6799], ["O", 0.3853, 0.8615, 0.7255], ["O", 0.1067, 0.8059, 0.6298], ["Si", 0.5953, 0.2869, 0.7742], ["Y", 0.5009, 0.6105, 0.8569], ["O", 0.3234, 0.5543, 0.8335], ["O", 0.1012, 0.4179, 0.7346], ["Si", 0.4578, 0.6072, 0.9484], ["O", 0.8192, 0.1997, 0.8317], ["O", 0.8588, 0.7701, 0.7516], ["O", 0.5248, 0.0058, 0.961], ["O", 0.8064, 0.8528, 0.6207], ["Si", 0.0343, 0.3631, 0.6456], ["O", 0.0094, 0.2124, 0.7695], ["Si", 0.3422, 0.7214, 0.7092], ["Si", 0.3881, 0.2908, 0.7399], ["Si", 0.7016, 0.8149, 0.799], ["Si", 0.3815, 0.0881, 0.6565], ["O", 0.9214, 0.8172, 0.6664], ["O", 0.9767, 0.839, 0.9146], ["O", 0.0978, 0.8009, 0.7714], ["O", 0.8288, 0.6181, 0.6296], ["O", 0.6698, 0.9863, 0.9165], ["O", 0.4819, 0.4878, 0.9615], ["Si", 0.4812, 0.6631, 0.6606], ["Si", 0.1456, 0.4203, 0.945], ["O", 0.6581, 0.3619, 0.9611], ["O", 0.5152, 0.1756, 0.6766], ["O", 0.9773, 0.6819, 0.8216], ["O", 0.1804, 0.6458, 0.7002], ["O", 0.5524, 0.4875, 0.6277], ["O", 0.3635, 0.612, 0.7289], ["Si", 0.9899, 0.8364, 0.9495], ["O", 0.4988, 0.3678, 0.715], ["O", 0.8062, 0.9743, 0.7889], ["O", 0.4398, 0.5067, 0.8964], ["O", 0.8376, 0.9985, 0.672], ["O", 0.1683, 0.3152, 0.9647], ["O", 0.8887, 0.2371, 0.6327], ["O", 0.0624, 0.4063, 0.8152], ["O", 0.976, 0.6125, 0.6694], ["Si", 0.6237, 0.3288, 0.9287], ["O", 0.6506, 0.7446, 0.663], ["O", 0.054, 0.0056, 0.7753], ["O", 0.4427, 0.0269, 0.6332], ["O", 0.6492, 0.2, 0.9206], ["O", 0.018, 0.1418, 0.8201], ["O", 0.5589, 0.1417, 0.7609], ["O", 0.0889, 0.4993, 0.6262], ["Si", 0.9706, 0.2647, 0.7415], ["O", 0.75, 0.6027, 0.857], ["Si", 0.5651, 0.508, 0.6962], ["Si", 0.1619, 0.1689, 0.6502], ["Si", 0.7127, 0.7558, 0.7409], ["O", 0.046, 0.0504, 0.6313], ["O", 0.0495, 0.4754, 0.9595], ["Si", 0.024, 0.8748, 0.7551], ["O", 0.4552, 0.3022, 0.7707], ["O", 0.7578, 0.3705, 0.8563], ["O", 0.2736, 0.5103, 0.7796], ["O", 0.2799, 0.3447, 0.7412], ["O", 0.1955, 0.6721, 0.8043], ["O", 0.7183, 0.456, 0.9058], ["O", 0.4849, 0.7195, 0.974], ["Si", 0.662, 0.0892, 0.9416], ["Si", 0.6894, 0.4495, 0.8725], ["O", 0.2505, 0.2497, 0.8868], ["Si", 0.678, 0.4794, 0.6418], ["Si", 0.8634, 0.4474, 0.7494], ["O", 0.4452, 0.5191, 0.6782], ["O", 0.8024, 0.1542, 0.9601], ["O", 0.5921, 0.7147, 0.9294], ["O", 0.6855, 0.3426, 0.6308]]}, "definitions": "The barrier for holes is the channel's valence edge less the insulator's, and that for electrons is the insulator's conduction edge less the channel's. By our own rule, the glass's valence edge passes over one filled level for every 20 anions, which in oxides usually puts it 0.2 to 0.7 eV under the highest, and with nitrogen can put it further. Its conduction edge passes over up to as many empty levels that are spread over fewer than ten atoms.", "run_times": ["r²SCAN and HSE06 on the channel's crystal (4 atoms): 11 s on 16 vCPUs (Intel Xeon).", "melt, quench and vibrations of the glass with PET-MAD, 6 runs (115 atoms): 2,351 to 2,452 s each on 4 vCPUs (AMD EPYC).", "r²SCAN relaxation of the glass in the DFT code, 6 runs (115 atoms): 103 to 440 s each on 16 vCPUs (AMD EPYC).", "levels of the glass in the DFT code, once with HSE06 and twice with dielectric-dependent PBE0, 6 runs (115 atoms): 226 to 365 s each on 16 vCPUs (AMD EPYC).", "melt and quench of the insulator on the channel with PET-MAD, 10 runs (295 atoms): 897 to 1,769 s each on 16 vCPUs (AMD EPYC, Intel Xeon).", "r²SCAN relaxation of the stack in the DFT code, 10 runs (385 atoms): 435 to 673 s each on 16 vCPUs (AMD EPYC, Intel Xeon)."]}